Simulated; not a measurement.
{"formula": "Ba2U3S8", "space_group": "C2/m", "property": "magnetic ground state among collinear orders", "method": {"name": "r²SCAN+rVV10", "program": "dft", "known_error": "On compounds of Ce, Yb and the actinides in our tests, it told rightly whether a magnet has a net moment or is an antiferromagnet in 29 of 41, and gave moments to 30 of 43 that have no magnetic order. Its competing phases and elements may have used any of our builds. Put on one zero, their energies agreed within 0.13 meV per atom in nine of ten, but about one magnetic run in fifty ended in another state."}, "notes": ["The moments are spins alone, and a site's is that within a sphere whose radius is about 0.4 of its atom's shortest bond.", "A label such as U1 counts that element's sites, in the structure's order.", "The values with spin–orbit coupling rest on a further run, with no atom moved and the spins started along c. All the others leave it out. A small change in an actinide's spin doesn't show that the coupling matters little.", "The polarisation is averaged over about 0.1 eV.", "A partly filled 5f shell has several states in r²SCAN, and a calculation can end in one that is up to 0.1 eV per atom above the lowest, with another gap and another ranking of the magnetic orders.", "The moments on uranium are the spins alone, without the orbital moment, which opposes the spin and is usually as large or larger. The real moments on uranium, and their order, may be quite different, or they may vanish.", "r²SCAN+rVV10 can give a metal moments that are too large, or that the real one lacks, and can choose the wrong order."], "caution": "Some of these results are doubtful; see the notes after them.", "structure": {"cell": {"a": 14.746, "b": 8.241, "c": 6.979, "beta": 110.07}, "sites": [["Ba", "4i", 0.2755, 0, 0.8395], ["U", "2a", 0, 0, 0], ["U", "4h", 0, 0.2581, 0.5], ["S", "4i", 0.1013, 0, 0.41], ["S", "4i", 0.3877, 0, 0.5348], ["S", "8j", 0.1078, 0.2208, 0.8966]], "relaxed_in": "r²SCAN+rVV10", "starting_structure": "a calculated one from the Alexandria database"}, "values": {"magnetic_order": "ferromagnetic", "kind_of_order_is_decided_in_this_method": false, "net_moment_μB_per_formula_unit": 6.0, "magnetisation_T": 0.18, "site_moments_μB": {"U1": 1.9, "U2": 1.92, "S1": -0.07, "S2": -0.07, "S3": -0.06}, "spin_polarisation_at_fermi_level_percent": 100, "whole_band_gap_of_the_insulating_spin_eV": 3.04, "with_spin_orbit": {"sizes_of_spin_moments_μB": {"U": 1.78}, "net_spin_moment_μB_per_formula_unit": 5.66}, "without_it_on_the_same_k_points": {"sizes_of_spin_moments_μB": {"U": 1.91}, "net_spin_moment_μB_per_formula_unit": 6.0}, "list_of_orders": [{"order": "parallel spins", "energy_meV_per_magnetic_atom": 0}, {"order": "spins opposed in none of the U2–U2 pairs at 3.99 Å, none of the U1–U2 pairs at 4.09 Å, all at 7.27 Å and all of the U2–U2 pairs at 7.37 Å", "energy_meV_per_magnetic_atom": 0.2}, {"order": "spins opposed in all of the U2–U2 pairs at 3.99 Å, none of the U1–U2 pairs at 4.09 Å, half at 7.27 Å and half of the U2–U2 pairs at 7.37 Å", "energy_meV_per_magnetic_atom": 8.6}]}, "ground_state": {"method": "r²SCAN+rVV10", "program": "dft", "energy_above_hull_meV_per_atom": 87}, "notes_on_the_results": {"notes": ["By their coarse meshes of k-points, the list's energies can be several meV off.", "The magnetic order is undecided, since the lowest states are too close to rank with confidence. One of them has opposed spins and no net moment, and the values are for another.", "This is the lowest state found from 14 collinear starts. The list's distances and energies, per U, are from rougher runs with fewer k-points, on the structure relaxed from parallel spins. With the full k-points, and relaxed only where that promised a gain, the best other state lies 1.0 meV per U higher. The list leaves out further states, from +12.5 up.", "It is a half-metal, with its gap in the minority spin. r²SCAN puts the filled 5f levels of uranium too high and the empty ones too low, which can close a gap, and then makes its magnetic order and spin polarisation unreliable."]}}